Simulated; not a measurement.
{"formula": "Zn3(AsO4)2·8H2O", "space_group": "C2/m", "property": "band gap under pressure", "method": {"name": "r²SCAN+rVV10, from cells of slightly less and more volume with the shape and atoms relaxed, at 0 K", "program": "dft", "known_error": "In our tests of r²SCAN on nine mostly stiff crystals without moments, the gap's dE/d ln V was on average 1.0 eV from the measured one and its dE/dP 7 meV per GPa, though a soft crystal's error per GPa can be many times that."}, "notes": ["Its molecules, chains or layers are only weakly bound to one another, so the modulus, and any slope per GPa, is rough.", "The remaining notes are on the crystal's structure and ground state.", "The gap in r²SCAN+rVV10 is typically 20 to 30% too narrow, by our tests."], "caution": "The crystal's structure or ground state is in some doubt; see the notes after the results.", "structure": {"cell": {"a": 10.18, "b": 13.063, "c": 4.724, "beta": 105.2}, "sites": [["Zn", "2a", 0, 0, 0], ["Zn", "4g", 0, 0.3816, 0], ["H", "8j", 0.0346, 0.2132, 0.2813], ["H", "8j", 0.1224, 0.083, 0.64], ["H", "8j", 0.1261, 0.2965, 0.4869], ["H", "8j", 0.1879, 0.1322, 0.9509], ["As", "4i", 0.315, 0, 0.3742], ["O", "4i", 0.1474, 0, 0.3804], ["O", "4i", 0.4063, 0, 0.7279], ["O", "8j", 0.0992, 0.1176, 0.8077], ["O", "8j", 0.1003, 0.2684, 0.2865], ["O", "8j", 0.159, 0.3895, 0.7901]], "relaxed_in": "r²SCAN+rVV10", "starting_structure": "a measured one from the Crystallography Open Database"}, "values": {"gap_slope_with_pressure_meV_per_GPa": 36.9, "gap_slope_with_log_volume_eV": -1.74, "least_direct_gap_slope_with_log_volume_eV": -2.45, "hydrostatic_bulk_modulus_GPa": 47.1}, "ground_state": {"method": "r²SCAN+rVV10", "program": "dft", "energy_above_hull_meV_per_atom": 0, "band_gap_eV": 3.98, "magnetic_order": "none"}, "notes_on_the_results": {"notes": ["With 2% less and more volume (steps of 0.02 in ln V), and the shape and atoms relaxed, the pressure changes by +1.00 and −0.88 GPa, which is a bulk modulus of 47.1 GPa. Each 1% of volume changes a by 0.26%, b by 0.60% and c by 0.17%, and the angles too.", "The r²SCAN+rVV10 gap changes by +34 meV when squeezed and by −35 meV when stretched, so dE/d ln V is −1.74 eV and dE/dP is 36.9 meV per GPa.", "The least direct gap changes by +49 meV when squeezed and by −48 meV when stretched, so its dE/d ln V is −2.45 eV and its dE/dP is 52.0 meV per GPa.", "The remaining notes are on the crystal's structure and ground state.", "Learned potentials relaxed some other structures of this formula and put them higher, and DFT didn't calculate them, so one may still be lower."]}, "run_times": {"this_property": ["r²SCAN+rVV10 relaxation in a fixed cell, 7 runs (37 atoms, 144 k-points): from 19 s (2 steps) to 43 s (7 steps) on 16 vCPUs (AMD EPYC), summing to 3.6 min.", "r²SCAN+rVV10 single point with band energies, 3 runs (37 atoms, 36 k-points, bands at 53 k-points): 11 to 18 s each on 16 vCPUs (AMD EPYC), summing to 41 s.", "Together these used 68 vCPU-minutes."]}}